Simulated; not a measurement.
{"formula": "K2ZnCl4", "space_group": "Pnma", "property": "effective masses", "method": {"name": "r²SCAN+rVV10 without spin–orbit coupling or phonons, as the bare bands' conductivity masses, averaged over each edge's carriers at 300 K", "program": "The DFT code and BoltzTraP2 26.3.1", "known_error": "In our tests against HSE06 with spin–orbit coupling, r²SCAN's mean masses were 8% off for the electrons of 12 semiconductors and 13% off for the holes of nine, which were mostly too light."}, "notes": ["A carrier's mass is the harmonic mean over directions.", "The distance to the next band is the least at one k-point, among the states within 0.1 eV of the edge.", "The remaining notes are on the crystal's structure and ground state.", "A real form can lie above another if it is made at high pressure or temperature. DFT can also misrank two forms, as r²SCAN puts rutile above anatase, and hcp Co above bcc.", "The gap of a halide in r²SCAN+rVV10 is typically 25 to 35% too narrow, by our tests."], "structure": {"cell": {"a": 8.831, "b": 7.013, "c": 12.403}, "sites": [["K", "4c", 0.0192, 0.25, 0.1785], ["K", "4c", 0.3845, 0.25, 0.9303], ["Zn", "4c", 0.2838, 0.25, 0.5747], ["Cl", "4c", 0.0362, 0.25, 0.9204], ["Cl", "4c", 0.1861, 0.25, 0.4052], ["Cl", "8d", 0.1775, 0.5062, 0.6538]], "relaxed_in": "r²SCAN+rVV10", "starting_structure": "a calculated one from the Materials Project"}, "values": {"electron_mass_mₑ": 0.46, "electron_masses_by_direction_mₑ": {"along a": 0.44, "along b": 0.45, "along c": 0.49}, "electron_density_of_states_mass_mₑ": 0.45, "effective_density_of_conduction_states_at_300_K_per_cm3": 7.7e+18, "conduction_bottom_at": "Γ", "distance_to_the_next_conduction_band_eV": 0.76, "hole_mass_mₑ": 1.6, "hole_masses_by_direction_mₑ": {"along b": 0.58, "along a": 8.2, "along c": 11}, "hole_density_of_states_mass_mₑ": 3.0, "effective_density_of_valence_states_at_300_K_per_cm3": 1.3e+20, "valence_top_at": "Γ", "distance_to_the_next_valence_band_eV": 0.0}, "ground_state": {"method": "r²SCAN+rVV10", "program": "dft", "energy_above_hull_meV_per_atom": 8, "magnetic_order": "none"}, "notes_on_the_results": {"notes": ["The remaining notes are on the crystal's structure and ground state.", "The crystal lies 8 meV per atom above another structure of this formula, in space group Pna2_1."]}, "run_times": {"this_property": ["r²SCAN+rVV10 single point with band energies, 6 runs (28 atoms, 18 k-points): from 11 s (bands at 9 k-points) to 79 s (bands at 320 k-points) on 16 vCPUs (AMD EPYC), summing to 3.7 min.", "BoltzTraP2, band interpolation and Boltzmann transport (28 atoms, 13 bands, 258 irreducible k-points): 15 s on 4 vCPUs (AMD EPYC).", "Together these used 60 vCPU-minutes."]}}